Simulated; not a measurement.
{"formula": "TlMnGeSe3", "space_group": "P2_1/m", "property": "orbital make-up of the electronic states", "method": {"name": "r²SCAN+rVV10, with Löwdin's projections of the states", "program": "our DFT code", "known_error": "In our tests on 61 crystals, our DFT code and VASP agreed within 0.05 eV on a centre and 1 point on a share nine times in ten, but another choice of orbitals often changes a share by 10 to 60% of itself, and typically moves a centre by 0.1 eV, or by 0.3 for an early metal's d and 0.7 for a metal's p."}, "notes": ["Our DFT code projects the states on free atoms' orbitals, made orthogonal by Löwdin's method, and our own script averages over energy, so counts and shares are approximate.", "A shell's centre is the mean energy of the middle 80% of its filled states, over all its element's atoms, and its marks are the means around their 10% and 90% points. Its count includes its share of the bonds, so a formally empty shell has one too.", "Energies are from the Fermi level, and states are counted down to −12 eV, or −17 for Tl 6s, Tl 6p, Ge 4s, Ge 4p and Se 4p. A shell may have gaps between its marks, so its centre is a mean and needn't be a level. Weight in a distant band can pull a mark far out, and the centre too.", "Densities of states are of both spins, and are converged to about 5%, except beside narrow peaks and in dips. Those at the Fermi level are averaged over about 0.1 eV, so beside a steep edge they take in its tail.", "The rest of the states lies in shells that aren't named, such as most elements' outer s, or in no orbital, as between the atoms. Most metals' empty p shells aren't projected on, so their neighbours' counts and shares take in part of that weight.", "These states are calculated without spin–orbit coupling, which would split Se 4p and Tl 6p.", "The remaining notes are on the crystal's structure and ground state.", "Without a U, r²SCAN+rVV10 can turn an insulating sulfide or selenide with moments into a metal, as r²SCAN did GaV₄S₈ in our tests, though most such metals had no gap in HSE06 either.", "r²SCAN+rVV10 can give a metal moments that are too large, or that the real one lacks, and can choose the wrong order."], "caution": "The crystal's structure or ground state is in some doubt; see the notes after the results.", "values": {"filled_shells": {"Tl 6s": {"electrons_per_atom": 1.9, "centre_eV": -5.27, "lower_mark_eV": -7.0, "upper_mark_eV": -2.0}, "Tl 6p": {"electrons_per_atom": 1.0, "centre_eV": null, "lower_mark_eV": null, "upper_mark_eV": -1.5}, "Mn 3d": {"electrons_per_atom": 5.3, "centre_eV": -3.43, "lower_mark_eV": -4.6, "upper_mark_eV": -1.6}, "Ge 4s": {"electrons_per_atom": 1.5, "centre_eV": -8.51, "lower_mark_eV": -14.1, "upper_mark_eV": -2.3}, "Ge 4p": {"electrons_per_atom": 2.3, "centre_eV": null, "lower_mark_eV": null, "upper_mark_eV": -1.6}, "Se 4p": {"electrons_per_atom": 4.6, "centre_eV": -3.12, "lower_mark_eV": -5.9, "upper_mark_eV": -1.2}}, "states_at_the_fermi_level_per_eV_per_atom": 0.33, "mean_states_per_eV_per_atom_in_ranges_from_the_fermi_level": {"−1.5 to 0 eV": 0.33, "−0.3 to 0 eV": 0.22, "0 to 0.3 eV": 0.31, "0 to 1.5 eV": 0.19}, "shares_at_the_fermi_level_percent": {"Se 4p": 53, "Mn 3d": 26, "Tl 6p": 6, "Ge 4p": 4, "Ge 4s": 3, "Tl 6s": 2, "the rest": 5}, "states_at_the_fermi_level_per_eV_per_atom_of_its_element": {"Tl 6s": 0.035, "Tl 6p": 0.12, "Mn 3d": 0.53, "Ge 4s": 0.069, "Ge 4p": 0.085, "Se 4p": 0.35}}, "structure": {"cell": {"a": 8.172, "b": 3.6, "c": 11.272, "beta": 112.69}, "sites": [["Tl", "2e", 0.2263, 0.25, 0.2662], ["Mn", "2e", 0.6065, 0.25, 0.1322], ["Ge", "2e", 0.1391, 0.25, 0.5547], ["Se", "2e", 0.1563, 0.25, 0.7754], ["Se", "2e", 0.6237, 0.25, 0.9071], ["Se", "2e", 0.6522, 0.25, 0.447]], "relaxed_in": "r²SCAN+rVV10", "starting_structure": "a calculated one from the Alexandria database"}, "ground_state": {"method": "r²SCAN+rVV10", "program": "our DFT code", "energy_above_hull_meV_per_atom": 56, "magnetic_order": "antiferromagnetic"}, "notes_on_the_results": {"notes": ["Part of Tl 6p lies far down, among the s bands, which pull its lower mark down to −13.7 eV, and can pull its centre too, which comes out at −5.16 eV, so neither is given as a value.", "Part of Ge 4p lies far down, among the s bands, which pull its lower mark down to −13.1 eV, and can pull its centre too, which comes out at −5.00 eV, so neither is given as a value.", "Within 1.5 eV of the Fermi level the density of states, per eV and atom and averaged over about 0.1 eV, is highest (0.68) at the lower end of that range. Unaveraged, it is under 0.002, as in a gap or a very light band, from about +0.82 to +1.07 eV.", "The remaining notes are on the crystal's structure and ground state.", "The crystal's relaxation moved far from the starting structure."]}, "run_times": {"this_property": ["Our DFT code, r²SCAN+rVV10 single point with density of states (24 atoms, 150 k-points, 576-point k-mesh for the density of states, spin-polarised): 10 min on 16 vCPUs (Intel Xeon)."]}}